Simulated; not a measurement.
{"formula": "Na5Ca2Al(PO4)4", "space_group": "Cc", "property": "band gap under pressure", "method": {"name": "r²SCAN, from cells of slightly less and more volume with the shape and atoms relaxed, at 0 K", "program": "dft", "known_error": "In our tests of r²SCAN on nine mostly stiff crystals without moments, the gap's dE/d ln V was on average 1.0 eV from the measured one and its dE/dP 7 meV per GPa, though a soft crystal's error per GPa can be many times that."}, "notes": ["The remaining notes are on the crystal's structure and ground state.", "The gap in r²SCAN is typically 20 to 30% too narrow, by our tests."], "structure": {"cell": {"a": 11.008, "b": 13.909, "c": 10.47, "beta": 119.09}, "sites": [["Na", "4a", 0, 0.0066, 0], ["Na", "4a", 0.0186, 0.4842, 0.512], ["Na", "4a", 0.2149, 0.1781, 0.8572], ["Na", "4a", 0.3307, 0.3694, 0.6885], ["Na", "4a", 0.3339, 0.1284, 0.6459], ["Ca", "4a", 0.3322, 0.3903, 0.1585], ["Ca", "4a", 0.3708, 0.1071, 0.2051], ["Al", "4a", 0.112, 0.2405, 0.2961], ["P", "4a", 0.0201, 0.2442, 0.5265], ["P", "4a", 0.0575, 0.2521, 0.999], ["P", "4a", 0.1799, 0.0294, 0.3479], ["P", "4a", 0.1792, 0.4557, 0.3389], ["O", "4a", 0.024, 0.0204, 0.244], ["O", "4a", 0.0234, 0.4761, 0.2424], ["O", "4a", 0.0303, 0.357, 0.9499], ["O", "4a", 0.1766, 0.2423, 0.6303], ["O", "4a", 0.2062, 0.3455, 0.3287], ["O", "4a", 0.2166, 0.236, 0.0893], ["O", "4a", 0.22, 0.1402, 0.3675], ["O", "4a", 0.2199, 0.0109, 0.9993], ["O", "4a", 0.2281, 0.4789, 0.4985], ["O", "4a", 0.2699, 0.0165, 0.7896], ["O", "4a", 0.2674, 0.4951, 0.7821], ["O", "4a", 0.4491, 0.3476, 0.0353], ["O", "4a", 0.4516, 0.166, 0.0485], ["O", "4a", 0.4935, 0.25, 0.8624], ["O", "4a", 0.4966, 0.3172, 0.3704], ["O", "4a", 0.4973, 0.2693, 0.6059]], "relaxed_in": "r²SCAN", "starting_structure": "a measured one from the Crystallography Open Database"}, "values": {"gap_slope_with_pressure_meV_per_GPa": 75.0, "gap_slope_with_log_volume_eV": -4.34, "least_direct_gap_slope_with_log_volume_eV": null, "hydrostatic_bulk_modulus_GPa": 57.9}, "ground_state": {"method": "r²SCAN", "program": "dft", "energy_above_hull_meV_per_atom": 3, "band_gap_eV": 5.5, "magnetic_order": "none"}, "notes_on_the_results": {"notes": ["With 2% less and more volume (steps of 0.02 in ln V), and the shape and atoms relaxed, the pressure changes by +1.23 and −1.09 GPa, which is a bulk modulus of 57.9 GPa. Each 1% of volume changes a by 0.44%, b by 0.29% and c by 0.35%, and the angles too.", "The r²SCAN gap changes by +84 meV when squeezed and by −90 meV when stretched, so dE/d ln V is −4.34 eV and dE/dP is 75.0 meV per GPa.", "The least direct gap is given no slope, since the cell folds the bands of a smaller one."]}, "run_times": {"this_property": ["r²SCAN relaxation in a fixed cell, 9 runs (56 atoms, 60 k-points): from 58 s (5 steps) to 3.5 min (7 steps) on 16 vCPUs, summing to 22 min.", "r²SCAN single point with band energies, 3 runs (56 atoms, 16 k-points): from 15 s (bands at 23 k-points) to 2.2 min (bands at 41 k-points) on 16 vCPUs, summing to 3.8 min.", "Together these used 6.8 vCPU-hours."]}}